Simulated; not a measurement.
{"formula": "K2BiWO4(PO4)", "space_group": "Ibca", "property": "refractive index and optical absorption", "method": {"name": "r²SCAN by independent particles, moved to HSE06's gap, without excitons, local fields, phonons or spin–orbit coupling", "program": "dft", "known_error": "In our tests on 54 crystals with direct gaps over 1.2 eV, it missed the refractive index measured below the gap by 3% on average, while Abbe numbers were about a quarter too high, and absorption near the edge was often only half the measured."}, "notes": ["If p, d or f levels of Bi and W form a band edge, spin–orbit coupling mixes them, which can brighten a weak or forbidden transition, though not one that parity forbids, and can shrink the spread between polarisations.", "The onsets share the error of HSE06's gap. In our tests on 35 oxides of early transition metals to which it gave over 4 eV, HSE06's gap was always wider than the measured one, mostly an edge of absorption, by 1.0 eV on average.", "Coordinates of k are in the reciprocal axes of the conventional cell.", "The remaining notes are on the crystal's structure and ground state.", "With spin–orbit coupling a gap in r²SCAN is usually too narrow, so it needn't be nearer the real one than the gap without."], "caution": "Some of these results are doubtful; see the notes after them.", "structure": {"cell": {"a": 7.059, "b": 12.482, "c": 19.764}, "sites": [["K", "16f", 0.0318, 0.0788, 0.1557], ["Bi", "8d", 0.25, 0.3297, 0], ["W", "8e", 0, 0.25, 0.3316], ["P", "8d", 0.25, 0.0726, 0], ["O", "16f", 0.0599, 0.1379, 0.7813], ["O", "16f", 0.0811, 0.15, 0.0111], ["O", "16f", 0.2037, 0.2178, 0.3825], ["O", "16f", 0.2232, 0.0004, 0.5618]], "relaxed_in": "r²SCAN", "starting_structure": "a measured one from the Crystallography Open Database"}, "values": {"refractive_index_at_long_wavelengths": 1.78, "electronic_permittivity": 3.19, "refractive_index_at_589_nm": 1.82, "refractive_index_at_589_nm_by_polarisation": {"along a": 1.8, "along b": 1.84, "along c": 1.81}, "birefringence_at_long_wavelengths": 0.033, "birefringence_at_589_nm": 0.034, "abbe_number": 36, "onset_of_direct_absorption_at_1_per_μm_eV": 5.47, "onset_above_band_gap_eV": 0.13, "onset_of_direct_absorption_at_10_per_μm_eV": 5.6, "direct_absorption_at_589_nm_per_μm": 0, "efficiency_of_an_ideal_solar_cell_0.5_μm_thick_by_direct_absorption_percent": 0.0}, "ground_state": {"method": "r²SCAN", "program": "dft", "energy_above_hull_meV_per_atom": 1, "magnetic_order": "none"}, "notes_on_the_results": {"notes": ["Every transition is moved up by 0.82 eV, which makes the least direct gap 5.47 eV, as in HSE06. The band gap in HSE06 is 5.34 eV, and without phonons nothing is absorbed between the two.", "The transition across r²SCAN's least direct gap, at the zone-boundary point k = (0, 0, 1), is weak: its Kane energy 2|p|²/m is 0.88 eV, as a mean over polarisations (2.6 along a, 0.00 along b and 0.00 along c). The first transition at that point whose mean Kane energy is 1 eV or more lies 0.46 eV higher.", "Some polarisation reaches 1 per μm at 5.47 eV, and at 5.60 eV all of them do, a spread of 0.14 eV. By axis, it is first reached at 5.47 eV along a, 5.60 eV along b and 5.55 eV along c.", "Up to 12 eV, the mean ε₂, smoothed by 0.1 eV, has peaks of 4.2 at 7.0 eV, 3.8 at 8.4 eV and 3.0 at 10.3 eV.", "Spin–orbit coupling, which is left out, narrows the least direct gap by 0.66 eV, and may move the onsets by as much.", "The remaining notes are on the crystal's structure and ground state.", "The ground state's band edges weren't searched for again with spin–orbit coupling, so its gap with that may be too wide.", "Without spin–orbit coupling, a wide gap in r²SCAN of an oxide of Bi is typically within about 10% of the measured edge of absorption."]}, "run_times": {"this_property": ["HSE06 single point with band energies (52 atoms, 9 k-points, bands at 6 k-points): 55 s on 32 vCPUs (AMD EPYC).", "r²SCAN single point with independent-particle optics (52 atoms, 24 k-points, 12-point k-mesh for the optics, 395 bands, k·p interpolation between the k-points): 69 s on 16 vCPUs (AMD EPYC).", "r²SCAN single point with independent-particle optics (52 atoms, 24 k-points, 1 k-point for the optics, 126 empty bands): 43 s on 16 vCPUs (AMD EPYC).", "Together these used 59 vCPU-minutes."]}}